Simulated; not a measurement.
{"formula": "Sr3Mg2As4", "space_group": "C2/m", "property": "band gap", "method": {"name": "HSE06, without phonons or spin–orbit coupling, but for the values that name the coupling", "program": "dft", "known_error": "In our tests on 27 semiconductors to which it gave under 1 eV, HSE06 missed the measured gap by 0.2 eV on average."}, "notes": ["HSE06's band edges were sought on its k-mesh, at points where the ground state's bands lie at or near their edges, and where its own levels pointed to a narrower gap. So a place that symmetry doesn't fix is usually taken from those bands, and is only rough.", "The change that spin–orbit coupling makes to the gap is from HSE06 made self-consistent with it.", "In our tests on 16 gaps under 4 eV, HSE06 with the coupling was 0.2 eV narrower than measured on average, and it can be 1 eV narrower in an ionic crystal.", "Coordinates of k are in the reciprocal axes of the conventional cell."], "caution": "Some of these results are doubtful; see the notes after them.", "values": {"band_gap_eV": 0.07, "gap_type": "indirect, but nearly direct", "valence_top_at": "zone-boundary point k = (1, 0, −0.5)", "conduction_bottom_at": "near k = (0.74, 0, −0.5)", "least_direct_gap_eV": 0.09, "least_direct_gap_at": "zone-boundary point k = (1, 0, −0.5)", "band_gap_with_spin_orbit_eV": 0.0}, "structure": {"cell": {"a": 16.299, "b": 4.422, "c": 7.064, "beta": 111.91}, "sites": [["Sr", "2a", 0, 0, 0], ["Sr", "4i", 0.1398, 0, 0.5617], ["Mg", "4i", 0.3246, 0, 0.021], ["As", "4i", 0.2084, 0, 0.2003], ["As", "4i", 0.4916, 0, 0.3165]], "relaxed_in": "r²SCAN+rVV10", "starting_structure": "a calculated one from the Alexandria database"}, "ground_state": {"method": "r²SCAN+rVV10", "program": "dft", "energy_above_hull_meV_per_atom": 41, "band_gap_eV": 0.0, "magnetic_order": "none"}, "notes_on_the_results": {"notes": ["At their nearest, the two edges' k-points lie 0.11 Å⁻¹ apart.", "With the coupling, the bands touch or nearly do, so any gap is under 0.05 eV.", "The real crystal may still have a narrow gap.", "The remaining notes are on the crystal's structure and ground state.", "The ground state's bands, in r²SCAN+rVV10, touch or overlap only slightly, and that functional can close a real gap."]}, "run_times": {"this_property": ["HSE06 single point with band energies, 12 runs (9 atoms): from 15 s (36 k-points, bands at 5 k-points) to 27 s (72 k-points, bands at 6 k-points) on 16 vCPUs (AMD EPYC), summing to 4.3 min.", "r²SCAN+SOC single point with band energies (9 atoms, 135 k-points, with a search for the band edges over many further k-points): 21 s on 16 vCPUs (AMD EPYC).", "HSE06+SOC single point with band energies (9 atoms, 48 k-points, bands at 3 k-points): 2.5 min on 16 vCPUs (AMD EPYC).", "r²SCAN single point, 2 runs (9 atoms): 9 s (48 k-points) and 15 s (200 k-points) on 4 vCPUs (AMD EPYC).", "r²SCAN single point (9 atoms, 384 k-points): 10 s on 16 vCPUs (AMD EPYC).", "r²SCAN single point with band energies, 2 runs (9 atoms, 200 k-points): 8 s (bands at 37 k-points) and 14 s (bands at 282 k-points) on 16 vCPUs (AMD EPYC).", "r²SCAN single point with band energies (9 atoms, 200 k-points, bands at 31 k-points): 20 s on 4 vCPUs (AMD EPYC).", "Together these used 2.1 vCPU-hours."]}}